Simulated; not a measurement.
{"material": "amorphous Sb₃₅As₂₉S₃₆", "family": "infrared chalcogenide glasses", "design": {"base": "S", "second": "As", "second_percent": 29, "third": "Sb", "third_percent": 35, "fourth": null, "fourth_percent": 0}, "nominal_atomic_percent": {"As": 29.0, "S": 36.0, "Sb": 35.0}, "method": "One cell of this glass, which learned potentials quenched from the melt and DFT then relaxed. One cell's values scatter about the glass's. The melts were cooled under a load, which was chosen to bring six trial glasses near their measured densities. So fast a quench leaves more disorder than a real glass has, and the composition may really crystallise or unmix. VASP then calculated the cells in r²SCAN+rVV10 at one k-point, without spin. A learned potential proposes how the ions follow a strain or a field, and directions in which it slides are pinned. That can leave one cell's modulus a fifth too high. The moduli are Voigt's averages, an upper bound. Neighbours are counted within 0.4 Å of the sum of their covalent radii but not across four-membered rings, and their means are over the atoms. The mean bond length averages each kind of bond's median. The formation energy is from the elements' crystals and molecules, with no correction. The electrons' responses are plain r²SCAN's. The spectrum is of independent electrons on a finer mesh, with the empty bands raised by HSE06's shift. Tauc's line is fitted where α is 100,000 to 400,000 per cm. The index is at 1550 nm, from that spectrum alone. The index leaves out the defects' absorption, below the Tauc gap or under 0.25 eV in r²SCAN. A nearly gapless cell's index can be a fifth from the others'.", "check_against_measurements": {"summary": "Against measurements on chalcogenide films and glasses, this method's mean error, and its root-mean-square error in a change, were: density 3% low and 4% (32 cases, and 1 with no value); Young's modulus 14% low and 20% (32 cases); index 7% high and 11% (18 cases); dielectric constant κ 4% high and 24% (8 cases, and 2 with no value); Tauc gap 22% low and 29% (27 cases). Over amorphous materials of all sorts, they were 1% high and 2% for 50 bond lengths, and 1% high and 13% for 53 coordination numbers. Between like materials the Tauc gap did no better than predicting no change. There were too few cases to judge dielectric constant κ. No formation energy or thermal conductivity was compared.", "properties": {"density": {"bar": "met", "least_change_taken_as_resolved": "10%"}, "Young's modulus": {"bar": "missed, with an error in a change of 20%, against a bar of 13% and 44% for predicting no change", "least_change_taken_as_resolved": "22%"}, "refractive index": {"bar": "missed, with an error in a change of 11%, against a bar of 3.5% and 22% for predicting no change", "least_change_taken_as_resolved": "13%"}, "mean bond length": {"bar": "missed, with an error in a change of 2.7% among films, against a bar of 2% and 22% for predicting no change", "least_change_taken_as_resolved": "4%"}, "mean coordination number": {"bar": "missed, with an error in a change of 13% (15% among films), against a bar of 10% and 69% for predicting no change", "least_change_taken_as_resolved": "17%"}}, "failed": {"Tauc gap, between like materials": "an error in a change of 29%, against a bar of 9% and 24% for predicting no change"}}, "atoms_in_the_cell": {"As": 29, "S": 36, "Sb": 35}, "density_g_per_cm3": 4.711, "youngs_modulus_gpa": 27.486, "mean_coordination": 2.68, "mean_bond_length_angstrom": 2.551, "formation_energy_ev_per_atom": -0.058, "bulk_modulus_gpa": 21.116, "shear_modulus_gpa": 10.711, "failures": [], "structure_from_the_learned_potential": {"cubic_cell_side_angstrom": 13.807, "positions_angstrom": {"As": [[6.561, 1.541, 13.252], [3.627, 6.503, 5.761], [2.048, 8.42, 13.065], [2.508, 3.444, 7.588], [5.73, 3.892, 13.297], [8.815, 5.641, 13.458], [9.951, 8.893, 11.902], [5.458, 12.112, 2.042], [8.567, 2.38, 12.056], [3.837, 4.031, 5.605], [1.032, 0.386, 5.706], [4.122, 9.832, 7.47], [7.448, 4.627, 11.624], [2.99, 8.415, 9.109], [5.24, 1.991, 2.559], [4.107, 9.837, 12.976], [2.221, 3.594, 3.755], [4.404, 9.943, 1.608], [9.955, 3.431, 0.053], [12.801, 10.927, 12.523], [8.599, 3.286, 2.105], [1.915, 6.866, 7.502], [4.391, 11.638, 9.165], [7.398, 1.209, 1.672], [11.025, 10.797, 10.82], [10.357, 11.17, 0.717], [9.761, 9.264, 4.296], [4.908, 13.452, 7.567], [7.032, 5.034, 1.288]], "S": [[6.425, 7.491, 4.543], [9.545, 3.596, 8.526], [2.673, 2.722, 13.564], [0.191, 11.678, 8.833], [8.503, 10.798, 8.568], [6.991, 11.228, 5.092], [0.146, 13.805, 1.19], [3.983, 6.325, 2.062], [7.213, 11.605, 12.021], [1.39, 5.332, 11.088], [2.278, 13.734, 3.885], [6.89, 7.269, 8.365], [5.604, 1.016, 4.573], [10.588, 7.291, 8.008], [0.565, 8.503, 6.631], [2.903, 9.709, 4.222], [0.315, 5.391, 1.227], [12.316, 2.812, 3.487], [8.948, 5.239, 5.446], [4.441, 1.3, 10.829], [13.234, 3.13, 9.104], [11.583, 1.099, 6.365], [1.09, 8.712, 1.28], [7.472, 8.842, 1.484], [6.243, 3.165, 8.506], [8.455, 13.77, 7.025], [13.555, 8.412, 10.225], [11.484, 0.42, 9.967], [9.76, 13.707, 3.526], [11.198, 7.883, 1.403], [12.052, 11.305, 2.169], [11.62, 11.4, 5.707], [12.456, 6.363, 4.434], [1.762, 13.229, 11.73], [11.614, 5.64, 11.257], [13.097, 2.75, 12.822]], "Sb": [[10.821, 4.996, 6.943], [12.84, 13.765, 12.852], [10.719, 12.94, 7.643], [2.465, 0.785, 8.011], [1.359, 2.808, 11.396], [1.833, 10.636, 6.249], [0.182, 3.037, 5.332], [5.738, 7.629, 12.526], [12.099, 13.141, 4.064], [9.305, 12.992, 11.083], [6.438, 0.88, 9.415], [7.875, 9.468, 6.415], [6.51, 5.785, 6.307], [1.955, 10.838, 2.224], [11.934, 5.146, 2.408], [1.225, 10.89, 10.959], [3.409, 6.067, 13.512], [10.075, 13.73, 13.781], [6.626, 10.276, 10.074], [4.97, 6.77, 9.79], [4.178, 12.979, 12.144], [12.405, 9.797, 8.578], [12.27, 8.818, 3.39], [9.627, 6.754, 10.212], [4.179, 3.901, 9.631], [8.335, 10.892, 2.602], [4.535, 12.534, 4.573], [8.473, 7.225, 3.092], [0.668, 2.51, 1.235], [11.116, 2.84, 10.331], [9.329, 1.53, 5.351], [13.398, 5.673, 9.437], [12.404, 8.196, 12.752], [3.746, 0.151, 1.143], [1.801, 6.208, 3.264]]}}, "structure_relaxed_by_dft": {"cubic_cell_side_angstrom": 13.881, "positions_angstrom": {"As": [[6.7, 1.488, 13.385], [3.697, 6.731, 5.827], [2.219, 8.45, 12.945], [2.561, 3.782, 7.734], [5.821, 3.819, 13.603], [8.946, 5.592, 13.631], [10.069, 8.829, 11.895], [5.512, 12.261, 1.894], [8.613, 2.362, 12.099], [3.913, 4.244, 5.723], [0.629, 0.886, 6.109], [4.305, 10.17, 7.397], [7.449, 4.611, 11.856], [3.242, 8.684, 9.023], [5.391, 2.01, 2.564], [4.36, 9.788, 13.037], [2.406, 3.655, 3.829], [4.501, 10.001, 1.613], [10.081, 3.333, 13.872], [12.863, 10.941, 12.408], [8.831, 3.109, 2.09], [1.99, 7.104, 7.574], [4.205, 11.914, 9.095], [7.545, 1.052, 1.729], [11.108, 10.695, 10.683], [10.416, 11.039, 0.67], [9.82, 9.319, 4.405], [4.694, 13.765, 7.552], [7.228, 4.89, 1.486]], "S": [[6.554, 7.346, 4.655], [9.581, 3.555, 8.812], [2.685, 2.815, 13.589], [0.278, 11.662, 8.873], [8.101, 10.959, 8.732], [7.02, 11.556, 5.229], [13.845, 0.054, 1.11], [4.017, 6.589, 2.1], [7.472, 11.37, 12.336], [1.481, 5.356, 11.149], [1.663, 13.742, 4.352], [7.11, 7.234, 8.617], [5.521, 1.046, 4.602], [10.749, 7.008, 8.084], [0.683, 8.634, 6.544], [2.242, 10.071, 3.991], [0.41, 5.45, 1.286], [12.464, 2.939, 3.452], [8.797, 4.788, 5.605], [4.337, 1.403, 11.035], [13.303, 3.095, 9.031], [11.286, 1.382, 6.093], [1.12, 8.847, 0.985], [7.631, 8.505, 1.515], [6.286, 3.271, 8.718], [8.288, 0.323, 7.246], [13.794, 8.352, 10.167], [11.475, 0.175, 9.586], [9.77, 13.011, 3.952], [11.298, 7.964, 1.248], [12.198, 11.286, 2.021], [12.829, 11.414, 5.455], [12.233, 6.396, 4.389], [1.879, 13.015, 12.122], [11.843, 5.489, 11.309], [13.181, 2.854, 12.967]], "Sb": [[10.791, 4.693, 7.008], [12.83, 13.75, 12.8], [10.589, 13.284, 7.449], [2.362, 1.145, 8.207], [1.325, 2.845, 11.507], [1.42, 11.599, 5.729], [0.18, 3.44, 5.301], [5.934, 7.576, 12.715], [12.22, 13.184, 3.743], [9.264, 12.715, 11.174], [6.246, 0.91, 9.494], [7.002, 9.686, 6.839], [6.533, 5.719, 6.512], [2.051, 11.032, 1.755], [12.027, 5.194, 2.306], [1.34, 10.82, 10.98], [3.489, 6.088, 13.64], [10.12, 13.604, 13.789], [6.317, 10.523, 10.336], [5.086, 6.943, 9.918], [4.317, 13.252, 12.49], [12.872, 9.624, 8.284], [12.279, 8.845, 3.36], [9.819, 6.584, 10.34], [4.248, 4.126, 9.787], [8.432, 10.69, 2.529], [4.871, 12.479, 4.515], [8.663, 7.129, 3.295], [0.688, 2.534, 1.196], [11.292, 2.621, 10.306], [9.006, 1.294, 5.1], [13.557, 5.744, 9.472], [12.519, 8.225, 12.886], [3.635, 0.269, 1.347], [1.889, 6.261, 3.343]]}}, "run_times": ["melt and quench on a learned NEP in LAMMPS, and an anneal on PET-MAD-S 1.6, 6 runs (100 atoms): 898 to 1,135 s each on 4 vCPUs (AMD EPYC).", "r²SCAN+rVV10 relaxation in VASP, 6 runs (100 atoms): 338 to 1,212 s each on 16 vCPUs (AMD EPYC, Intel Xeon).", "r²SCAN response to a field in VASP, 3 runs (100 atoms): 1,025 to 2,608 s each on 16 vCPUs (Intel Xeon).", "r²SCAN+rVV10 force constants in VASP, 2 runs (100 atoms): 380 to 629 s each on 16 vCPUs (AMD EPYC, Intel Xeon).", "r²SCAN+rVV10 elastic constants in VASP, 6 runs (100 atoms): 664 to 1,298 s each on 16 vCPUs (AMD EPYC).", "HSE06 levels in VASP, 4 runs (100 atoms): 133 to 241 s each on 16 vCPUs (AMD EPYC, Intel Xeon).", "r²SCAN optical spectrum in VASP, 4 runs (100 atoms): 347 to 428 s each on 16 vCPUs (AMD EPYC, Intel Xeon).", "r²SCAN response to a field in VASP, with no result: 99 s on 16 vCPUs (AMD EPYC)."]}